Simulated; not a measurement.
{"series": "Capture at the (+4/+3) level of defects on a site of O in monoclinic ZrO₂", "what_changes": "the atom that is put in", "about": "These values are gathered from the members' own records, and the series may have further members that aren't given here. A pair of members is compared in the methods that have both. The methods disagree on it if two put it in opposite orders, each by more than any stated margin, and it's otherwise too close to tell if one is within that margin. Signs are counted likewise. A percentage is null where the mean size is within the margin. Agreement between methods doesn't show that they're right.", "quantities": [{"quantity": "the level above the valence band, in eV", "methods_and_checks": ["DFT, in supercells of 120 to 224 sites, with the screened hybrid HSE06, r²SCAN with 1/ε∞ of exact exchange (DD-r²SCAN), the middle-range hybrid HISS and plain r²SCAN. Each has its own band edges and its own curves, along the line between the two charges' minima. A small v is a vacancy. HSE06's levels passed their lab check, missing 55 measured ones, mostly in Si, Ge and GaN, by 0.13 eV on average (10% of the gap), while HISS's and r²SCAN's failed it. HSE06's differences within a host missed by 0.14 eV, nearly their own mean size, its only three in oxides were about 0.4 eV too shallow, and no gate oxide or silicon nitride was checked."], "members": [{"member": "C_O", "note": "It lies on site 2 of O's 2 kinds (3 Zr at a mean 2.09 Å in the crystal). Its own record has further notes. In C_O(+4), C has left its site. In C_O(+3), C has left its site.", "HSE06": 2.6, "DD-r²SCAN": 2.88, "HISS": 3.12, "r²SCAN": 1.78}, {"member": "S_O", "note": "It lies on site 2 of O's 2 kinds (3 Zr at a mean 2.09 Å in the crystal). +4 is never the stable charge. +3 is never the stable charge. Its own record has further notes. In S_O(+4), S has left its site. In S_O(+3), S has left its site.", "HSE06": 2.36, "DD-r²SCAN": 2.62, "HISS": 2.98, "r²SCAN": 1.33}, {"member": "As_O", "note": "It lies on site 1 of O's 2 kinds (4 Zr at a mean 2.21 Å in the crystal). +4 is never the stable charge. Its own record has further notes. In As_O(+4), As has left its site. In As_O(+3), As has left its site.", "HSE06": 1.66, "DD-r²SCAN": 2.02, "HISS": 2.14, "r²SCAN": 0.96}, {"member": "Te_O", "note": "It lies on site 1 of O's 2 kinds (4 Zr at a mean 2.21 Å in the crystal). +3 is never the stable charge. Its own record has further notes. In Te_O(+4), Te has left its site. In Te_O(+3), Te has left its site.", "HSE06": 3.07, "DD-r²SCAN": 3.38, "HISS": 3.67, "r²SCAN": 2.23}], "agreement": {"margin": 0.03, "all methods": {"on_each_member's_sign": {"agree": 4, "disagree": 0}, "on_each_pair's_order": {"agree": 6, "disagree": 0}}, "DD-r²SCAN against HSE06": {"on_each_member's_sign": {"agree": 4, "disagree": 0}, "on_each_pair's_order": {"agree": 6, "disagree": 0}, "mean_difference": 0.303, "mean_absolute_difference_as_percent_of_the_mean_size": 12.5, "mean_absolute_difference_in_changes_between_members_as_percent_of_their_mean_size": 7.4}, "HISS against HSE06": {"on_each_member's_sign": {"agree": 4, "disagree": 0}, "on_each_pair's_order": {"agree": 6, "disagree": 0}, "mean_difference": 0.555, "mean_absolute_difference_as_percent_of_the_mean_size": 22.9, "mean_absolute_difference_in_changes_between_members_as_percent_of_their_mean_size": 11.2}, "r²SCAN against HSE06": {"on_each_member's_sign": {"agree": 4, "disagree": 0}, "on_each_pair's_order": {"agree": 6, "disagree": 0}, "mean_difference": -0.847, "mean_absolute_difference_as_percent_of_the_mean_size": 35.0, "mean_absolute_difference_in_changes_between_members_as_percent_of_their_mean_size": 22.6}}}, {"quantity": "the mean of the two charges' relaxation energies, in eV", "methods_and_checks": ["DFT, in supercells of 120 to 224 sites, with the screened hybrid HSE06, r²SCAN with 1/ε∞ of exact exchange (DD-r²SCAN), the middle-range hybrid HISS and plain r²SCAN. Each has its own band edges and its own curves, along the line between the two charges' minima. A small v is a vacancy. These missed their lab check: 20 in HSE06, mostly in GaN, were too large by 0.17 eV on average (53% of their mean), as an offset and not a factor, though changes within a host were good to 28%."], "members": [{"member": "C_O", "note": "It lies on site 2 of O's 2 kinds (3 Zr at a mean 2.09 Å in the crystal). Its own record has further notes. In C_O(+4), C has left its site. In C_O(+3), C has left its site.", "HSE06": 1.25, "DD-r²SCAN": 1.3, "HISS": 1.4, "r²SCAN": 1.13}, {"member": "S_O", "note": "It lies on site 2 of O's 2 kinds (3 Zr at a mean 2.09 Å in the crystal). +4 is never the stable charge. +3 is never the stable charge. Its own record has further notes. In S_O(+4), S has left its site. In S_O(+3), S has left its site.", "HSE06": 2.21, "DD-r²SCAN": 2.3, "HISS": 2.53, "r²SCAN": 1.93}, {"member": "As_O", "note": "It lies on site 1 of O's 2 kinds (4 Zr at a mean 2.21 Å in the crystal). +4 is never the stable charge. Its own record has further notes. In As_O(+4), As has left its site. In As_O(+3), As has left its site.", "HSE06": 0.86, "DD-r²SCAN": 0.89, "HISS": 0.94, "r²SCAN": 0.79}, {"member": "Te_O", "note": "It lies on site 1 of O's 2 kinds (4 Zr at a mean 2.21 Å in the crystal). +3 is never the stable charge. Its own record has further notes. In Te_O(+4), Te has left its site. In Te_O(+3), Te has left its site.", "HSE06": 1.42, "DD-r²SCAN": 1.47, "HISS": 1.55, "r²SCAN": 1.32}], "agreement": {"margin": 0.03, "all methods": {"on_each_member's_sign": {"agree": 4, "disagree": 0}, "on_each_pair's_order": {"agree": 6, "disagree": 0}}, "DD-r²SCAN against HSE06": {"on_each_member's_sign": {"agree": 4, "disagree": 0}, "on_each_pair's_order": {"agree": 6, "disagree": 0}, "mean_difference": 0.055, "mean_absolute_difference_as_percent_of_the_mean_size": 3.8, "mean_absolute_difference_in_changes_between_members_as_percent_of_their_mean_size": 4.3}, "HISS against HSE06": {"on_each_member's_sign": {"agree": 4, "disagree": 0}, "on_each_pair's_order": {"agree": 6, "disagree": 0}, "mean_difference": 0.17, "mean_absolute_difference_as_percent_of_the_mean_size": 11.8, "mean_absolute_difference_in_changes_between_members_as_percent_of_their_mean_size": 17.5}, "r²SCAN against HSE06": {"on_each_member's_sign": {"agree": 4, "disagree": 0}, "on_each_pair's_order": {"agree": 6, "disagree": 0}, "mean_difference": -0.142, "mean_absolute_difference_as_percent_of_the_mean_size": 9.9, "mean_absolute_difference_in_changes_between_members_as_percent_of_their_mean_size": 15.4}}}, {"quantity": "the classical barrier to capturing an electron, in eV, where the level is in the gap and the curves give one under 2.5", "methods_and_checks": ["DFT, in supercells of 120 to 224 sites, with the screened hybrid HSE06, r²SCAN with 1/ε∞ of exact exchange (DD-r²SCAN), the middle-range hybrid HISS and plain r²SCAN. Each has its own band edges and its own curves, along the line between the two charges' minima. A small v is a vacancy. These missed their lab check: half of 16 in HSE06 were 0.12 to 2.3 eV where the measured activation energy is under 0.09, so a high one doesn't show that the real capture is slow."], "members": [{"member": "C_O", "note": "It lies on site 2 of O's 2 kinds (3 Zr at a mean 2.09 Å in the crystal). Its own record has further notes. In C_O(+4), C has left its site. In C_O(+3), C has left its site. HSE06's, HISS's and r²SCAN's rest on an extended curve."}, {"member": "S_O", "note": "It lies on site 2 of O's 2 kinds (3 Zr at a mean 2.09 Å in the crystal). +4 is never the stable charge. +3 is never the stable charge. Its own record has further notes. In S_O(+4), S has left its site. In S_O(+3), S has left its site. In HSE06, DD-r²SCAN, HISS and r²SCAN the carrier moves to other atoms on the way to the conduction band, and the curves follow it."}, {"member": "As_O", "note": "It lies on site 1 of O's 2 kinds (4 Zr at a mean 2.21 Å in the crystal). +4 is never the stable charge. Its own record has further notes. In As_O(+4), As has left its site. In As_O(+3), As has left its site."}, {"member": "Te_O", "note": "It lies on site 1 of O's 2 kinds (4 Zr at a mean 2.21 Å in the crystal). +3 is never the stable charge. Its own record has further notes. In Te_O(+4), Te has left its site. In Te_O(+3), Te has left its site. HSE06's, DD-r²SCAN's and r²SCAN's rest on an extended curve."}]}, {"quantity": "the classical barrier to capturing a hole, in eV, where the level is in the gap and the curves give one under 2.5", "methods_and_checks": ["DFT, in supercells of 120 to 224 sites, with the screened hybrid HSE06, r²SCAN with 1/ε∞ of exact exchange (DD-r²SCAN), the middle-range hybrid HISS and plain r²SCAN. Each has its own band edges and its own curves, along the line between the two charges' minima. A small v is a vacancy. These missed their lab check: half of 16 in HSE06 were 0.12 to 2.3 eV where the measured activation energy is under 0.09, so a high one doesn't show that the real capture is slow."], "members": [{"member": "C_O", "note": "It lies on site 2 of O's 2 kinds (3 Zr at a mean 2.09 Å in the crystal). Its own record has further notes. In C_O(+4), C has left its site. In C_O(+3), C has left its site.", "r²SCAN": 0.09}, {"member": "S_O", "note": "It lies on site 2 of O's 2 kinds (3 Zr at a mean 2.09 Å in the crystal). +4 is never the stable charge. +3 is never the stable charge. Its own record has further notes. In S_O(+4), S has left its site. In S_O(+3), S has left its site.", "HSE06": 0.04, "DD-r²SCAN": 0.01, "HISS": 0.02}, {"member": "As_O", "note": "It lies on site 1 of O's 2 kinds (4 Zr at a mean 2.21 Å in the crystal). +4 is never the stable charge. Its own record has further notes. In As_O(+4), As has left its site. In As_O(+3), As has left its site.", "r²SCAN": 0.01}, {"member": "Te_O", "note": "It lies on site 1 of O's 2 kinds (4 Zr at a mean 2.21 Å in the crystal). +3 is never the stable charge. Its own record has further notes. In Te_O(+4), Te has left its site. In Te_O(+3), Te has left its site."}]}]}